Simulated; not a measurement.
{"formula": "ErTmAg2S4", "space_group": "P2/m", "property": "refractive index and optical absorption", "method": {"name": "r²SCAN+rVV10 by independent particles, moved to HSE06's gap, without excitons, local fields, phonons or spin–orbit coupling", "program": "our DFT code", "known_error": "We have no test with 4f electrons held in the core, and in our tests on 54 other crystals with direct gaps over 1.2 eV, it missed the refractive index measured below the gap by 3% on average."}, "notes": ["The 4f electrons of Er and Tm are held in the core, so every transition from or to them is missing, and the real crystal can absorb light below these onsets.", "The onsets share the error of HSE06's gap. In our tests on 80 compounds of Cu or Ag, HSE06 missed the measured gap by 0.35 eV on average, and was usually too narrow.", "Coordinates of k are in the reciprocal axes of the conventional cell.", "The remaining notes are on the crystal's structure and ground state.", "Er and Tm are calculated as trivalent, with their 4f electrons held in the core, so those moments and levels are left out. Their PAW files are pslibrary's, regenerated with an added f projector that was set by agreement with VASP.", "Tm's empty 4f level may really lie below the conduction band, and narrow the gap.", "r²SCAN+rVV10 puts Cu's and Ag's filled d levels too high, so such a compound's gap is typically 0.6 to 1.1 eV too narrow, and can close."], "caution": "The crystal's structure or ground state is in some doubt; see the notes after the results.", "values": {"refractive_index_at_long_wavelengths": 2.56, "electronic_permittivity": 6.56, "refractive_index_at_589_nm": 2.71, "refractive_index_at_589_nm_by_polarisation": {"perpendicular to the ab plane": 2.62, "along b": 2.75, "along a": 2.75}, "birefringence_at_long_wavelengths": 0.093, "birefringence_at_589_nm": 0.127, "abbe_number": 14, "onset_of_direct_absorption_at_1_per_μm_eV": 3.44, "onset_above_band_gap_eV": 0.41, "onset_of_direct_absorption_at_10_per_μm_eV": 3.62, "direct_absorption_at_589_nm_per_μm": 0, "efficiency_of_an_ideal_solar_cell_0.5_μm_thick_by_direct_absorption_percent": 1.6}, "structure": {"cell": {"a": 6.819, "b": 3.937, "c": 6.543, "beta": 110.32}, "sites": [["Ag", "1a", 0, 0, 0], ["Ag", "1e", 0.5, 0.5, 0], ["Er", "1f", 0, 0.5, 0.5], ["Tm", "1g", 0.5, 0, 0.5], ["S", "2n", 0.255, -0.5, 0.2617], ["S", "2m", 0.2472, 0, 0.7387]], "relaxed_in": "r²SCAN+rVV10", "starting_structure": "a calculated one from the Alexandria database"}, "ground_state": {"method": "r²SCAN+rVV10", "program": "our DFT code", "energy_above_hull_meV_per_atom": 23, "magnetic_order_without_4f_moments": "none"}, "notes_on_the_results": {"notes": ["Every transition is moved up by 0.67 eV, which makes the least direct gap 3.11 eV, as in HSE06. The band gap in HSE06 is 3.03 eV, and without phonons nothing is absorbed between the two.", "The transition across r²SCAN+rVV10's least direct gap, at the zone-boundary point k = (0, 0, 0.5), is forbidden or nearly so: its Kane energy 2|p|²/m is under 0.01 eV. The first transition at that point whose mean Kane energy is 1 eV or more lies 0.46 eV higher.", "Direct absorption that is under 1 per μm, but can still matter in a thick piece, begins at the least direct gap of 3.11 eV.", "Some polarisation reaches 1 per μm at 3.38 eV, and at 3.56 eV all of them do, a spread of 0.17 eV. The first polarisation lies along b and the last perpendicular to the ab plane, 90° apart.", "Up to 10 eV, the mean ε₂, smoothed by 0.1 eV, has peaks of 12 at 6.5 eV and 11 at 7.3 eV.", "Sunlight (AM1.5G) offers 1.7 mA/cm² above the band gap of 3.03 eV, of which a film 500 nm thick on a mirror, with no reflection at its front, absorbs 0.6 by direct transitions. With only the radiative loss of a perfect absorber with that gap, a film's efficiency would be 1.6%.", "The remaining notes are on the crystal's structure and ground state.", "The crystal's relaxation moved far from the starting structure."]}, "run_times": {"this_property": ["Our DFT code, HSE06 single point with band energies (8 atoms, 54 k-points, bands at 9 k-points): 1.9 min on 16 vCPUs (Intel Xeon).", "Our DFT code, r²SCAN+rVV10 single point with independent-particle optics (8 atoms, 96 k-points, 24-point k-mesh for the optics, 85 bands, k·p interpolation between the k-points): 1.7 min on 4 vCPUs (Intel Xeon).", "Our DFT code, r²SCAN+rVV10 single point with independent-particle optics (8 atoms, 96 k-points, 1 k-point for the optics, 24 empty bands): 18 s on 4 vCPUs (Intel Xeon).", "Together these used 39 vCPU-minutes."]}}